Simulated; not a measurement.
{"formula": "EuPt4Ge12", "space_group": "Im-3", "property": "orbital make-up of the electronic states", "method": {"name": "r²SCAN, with Löwdin's projections of the states", "program": "our DFT code", "known_error": "In our tests on 61 crystals, our DFT code and VASP agreed within 0.05 eV on a centre and 1 point on a share nine times in ten, but another choice of orbitals often changes a share by 10 to 60% of itself, and typically moves a centre by 0.1 eV, or by 0.3 for an early metal's d and 0.7 for a metal's p."}, "notes": ["Our DFT code projects the states on free atoms' orbitals, made orthogonal by Löwdin's method, and our own script averages over energy, so counts and shares are approximate.", "A shell's centre is the mean energy of the middle 80% of its filled states, over all its element's atoms, and its marks are the means around their 10% and 90% points. Its count includes its share of the bonds, so a formally empty shell has one too.", "Energies are from the Fermi level, and states are counted down to −12 eV, or −17 for Eu 5d, Ge 4s and Ge 4p. A shell may have gaps between its marks, so its centre is a mean and needn't be a level. Weight in a distant band can pull a mark far out, and the centre too.", "Densities of states are of both spins, and are converged to about 5%, except beside narrow peaks and in dips. Those at the Fermi level are averaged over about 0.1 eV, so beside a steep edge they take in its tail.", "The rest of the states lies in shells that aren't named, such as most elements' outer s, or in no orbital, as between the atoms. Most metals' empty p shells aren't projected on, so their neighbours' counts and shares take in part of that weight.", "The d shell of Eu is wide enough to take in part of the neighbours' states, so its weight in the filled states and at the Fermi level can be too high.", "These states are calculated without spin–orbit coupling, which would split Eu 4f and Pt 5d.", "The remaining notes are on the crystal's structure and ground state.", "r²SCAN puts Eu's filled 4f levels too high, which narrows the gap of a compound of divalent Eu or closes it, and its volume can be 5% too small.", "r²SCAN can choose the wrong magnetic order in a metal."], "caution": "The crystal's structure or ground state is in some doubt; see the notes after the results.", "structure": {"cell": {"a": 8.66}, "sites": [["Eu", "2a", 0, 0, 0], ["Pt", "8c", 0.25, 0.25, 0.25], ["Ge", "24g", 0, 0.1499, 0.3541]], "relaxed_in": "r²SCAN", "starting_structure": "a calculated one from the Materials Project"}, "values": {"filled_shells": {"Eu 5d": {"electrons_per_atom": 1.8, "centre_eV": -3.65, "lower_mark_eV": -9.6, "upper_mark_eV": -0.4}, "Eu 4f": {"electrons_per_atom": 6.8, "centre_eV": -0.51, "lower_mark_eV": -0.7, "upper_mark_eV": -0.3}, "Pt 5d": {"electrons_per_atom": 8.9, "centre_eV": -3.87, "lower_mark_eV": -6.0, "upper_mark_eV": -2.0}, "Ge 4s": {"electrons_per_atom": 1.5, "centre_eV": -8.23, "lower_mark_eV": -11.2, "upper_mark_eV": -2.7}, "Ge 4p": {"electrons_per_atom": 2.6, "centre_eV": -3.23, "lower_mark_eV": -8.2, "upper_mark_eV": -0.5}}, "states_at_the_fermi_level_per_eV_per_atom": 0.53, "mean_states_per_eV_per_atom_in_ranges_from_the_fermi_level": {"−1.5 to 0 eV": 0.8, "−0.3 to 0 eV": 0.56, "0 to 0.3 eV": 0.49, "0 to 1.5 eV": 0.23}, "shares_at_the_fermi_level_percent": {"Ge 4p": 73, "Eu 4f": 7, "Pt 5d": 7, "Ge 4s": 5, "Eu 5d": 4, "the rest": 5}, "states_at_the_fermi_level_per_eV_per_atom_of_its_element": {"Eu 5d": 0.32, "Eu 4f": 0.64, "Pt 5d": 0.15, "Ge 4s": 0.04, "Ge 4p": 0.54}}, "ground_state": {"method": "r²SCAN", "program": "our DFT code", "energy_above_hull_meV_per_atom": 24, "magnetic_order": "antiferromagnetic"}, "notes_on_the_results": {"notes": ["Within 1.5 eV of the Fermi level the density of states, per eV and atom and averaged over about 0.1 eV, is highest (1.73) at −0.50 eV. It stays above half of that from −0.68 to −0.33 eV. Within 1.5 eV of the Fermi level it is lowest (0.008) at +1.45 eV.", "The remaining notes are on the crystal's structure and ground state.", "A non-collinear magnetic order, of which none was calculated, is likely to be lower."]}, "run_times": {"this_property": ["Our DFT code, r²SCAN single point with density of states, with its SCF unconverged (34 atoms, 75 k-points, 600-point k-mesh for the density of states, spin-polarised): 14 min on 16 vCPUs (AMD EPYC).", "Our DFT code, r²SCAN single point with density of states (34 atoms, 75 k-points, 600-point k-mesh for the density of states, spin-polarised): 28 min on 32 vCPUs (AMD EPYC).", "Together these used 19 vCPU-hours."]}}